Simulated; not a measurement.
{"material": "amorphous Al₆₇Si₂₅Sr₈ oxide", "family": "silicate glasses and oxynitrides", "design": {"base": "Al", "second": "Si", "second_percent": 25, "third": "Sr", "third_percent": 8, "fourth": null, "fourth_percent": 0, "nitrogen": 0}, "nominal_atomic_percent": {"Al": 25.92, "O": 61.32, "Si": 9.67, "Sr": 3.09}, "method": "One cell of this glass, which learned potentials quenched from the melt and DFT then relaxed. One cell's values scatter about the glass's. Springs kept the hot anions from pairing. So fast a quench leaves more disorder than a real glass has, and the composition may really crystallise or unmix. VASP then calculated the cells in r²SCAN+rVV10 at one k-point, without spin. A cell counts as relaxed if no force is over 0.15 eV/Å. A learned potential proposes how the ions follow a strain or a field, and directions in which it slides are pinned. That can leave one cell's modulus a fifth too high. The moduli are Voigt's averages, an upper bound. Neighbours are counted within 1.32 times the cation's usual distance to its three nearest anions, and their means are over the cations. The mean bond length averages each kind of bond's median. The formation energy is from the elements' crystals and molecules, whose runs had their own cutoff and k-meshes, with no correction. The electrons' responses are plain r²SCAN's. The spectrum is of independent electrons on a finer mesh, with the empty bands raised by HSE06's shift. Tauc's line is fitted where α is 30,000 to 200,000 per cm, and no gap is given where it ends well below the cells' lowest transitions. The index is at 633 nm, from ε∞ in a finite field, with that spectrum's dispersion.", "check_against_measurements": {"summary": "Against measurements on dense films and bulk glasses of oxides and oxynitrides, this method's mean error, and its root-mean-square error in a change, were: density 1% low and 5% (45 cases); Young's modulus 18% low and 21% (29 cases); index 1% high and 3% (34 cases); dielectric constant κ 3% low and 37% (76 cases); Tauc gap 13% low and 23% (31 cases, and 1 with no value). Over amorphous materials of all sorts, they were 1% high and 2% for 50 bond lengths, and 1% high and 13% for 53 coordination numbers. No formation energy or thermal conductivity was compared.", "properties": {"density": {"bar": "met", "least_change_taken_as_resolved": "12%"}, "Young's modulus": {"bar": "missed, with an error in a change of 21% (23% among films), against a bar of 11% and 64% for predicting no change", "least_change_taken_as_resolved": "26%"}, "refractive index": {"bar": "missed, with an error in a change of 4.1% among films, against a bar of 3.5% and 19% for predicting no change", "least_change_taken_as_resolved": "7%"}, "dielectric constant κ": {"bar": "missed, with an error in a change of 37% (45% among films), against a bar of 15% and 90% for predicting no change", "least_change_taken_as_resolved": "57%"}, "Tauc gap": {"bar": "missed, with an error in a change of 23%, against a bar of 9% and 39% for predicting no change", "least_change_taken_as_resolved": "26%"}, "mean bond length": {"bar": "missed, with an error in a change of 2.7% among films, against a bar of 2% and 22% for predicting no change", "least_change_taken_as_resolved": "4%"}, "mean coordination number": {"bar": "missed, with an error in a change of 13% (15% among films), against a bar of 10% and 69% for predicting no change", "least_change_taken_as_resolved": "17%"}}}, "atoms_in_the_cell": {"Al": 26, "O": 60, "Si": 9, "Sr": 3}, "density_g_per_cm3": 3.166, "youngs_modulus_gpa": 118.548, "mean_coordination": 4.605, "mean_bond_length_angstrom": 1.874, "formation_energy_ev_per_atom": -3.162, "static_dielectric_constant": 8.694, "refractive_index": 1.649, "tauc_gap_ev": 5.724, "bulk_modulus_gpa": 94.944, "shear_modulus_gpa": 45.881, "electronic_dielectric_constant": 2.681, "hse06_gap_between_levels_at_gamma_ev": 5.213, "failures": [], "structure_from_the_learned_potential": {"cubic_cell_side_angstrom": 10.461, "positions_angstrom": {"Al": [[9.253, 7.669, 9.981], [0.958, 8.083, 7.764], [3.821, 2.811, 8.331], [5.0, 8.615, 9.908], [7.513, 1.659, 6.183], [4.305, 1.541, 5.662], [7.498, 8.46, 1.631], [1.314, 1.949, 10.159], [1.983, 4.54, 1.64], [8.652, 1.424, 3.234], [2.676, 6.827, 6.174], [7.572, 5.104, 6.183], [7.433, 8.222, 4.567], [2.335, 3.699, 5.392], [5.598, 4.592, 8.712], [2.795, 9.779, 1.387], [9.681, 10.003, 5.354], [7.632, 5.507, 3.223], [3.621, 2.106, 2.732], [1.092, 1.207, 3.546], [2.379, 5.645, 8.923], [3.087, 10.458, 8.594], [0.056, 5.229, 6.847], [10.274, 4.274, 9.703], [5.866, 7.262, 6.805], [10.25, 4.051, 4.013]], "O": [[3.544, 9.713, 10.122], [0.594, 4.034, 5.627], [4.758, 2.553, 4.195], [7.036, 6.669, 5.446], [6.054, 4.781, 3.573], [2.838, 1.646, 9.26], [0.728, 0.42, 0.415], [3.313, 3.397, 1.65], [7.334, 7.244, 2.988], [5.541, 2.826, 8.657], [4.198, 9.141, 2.388], [6.145, 9.368, 0.677], [2.53, 7.097, 7.986], [6.906, 3.379, 5.629], [8.834, 3.186, 9.704], [8.784, 4.975, 4.418], [8.503, 0.79, 4.925], [2.869, 5.331, 5.275], [7.299, 0.1, 7.553], [9.202, 8.908, 1.031], [9.128, 8.562, 4.581], [2.277, 2.489, 4.089], [8.884, 5.113, 7.256], [0.895, 4.852, 8.388], [0.322, 8.066, 9.321], [8.981, 0.535, 9.266], [4.233, 7.213, 0.165], [7.578, 7.158, 0.428], [0.44, 2.216, 8.671], [4.477, 0.306, 7.604], [6.557, 4.867, 10.125], [1.992, 5.849, 0.163], [8.19, 8.434, 8.821], [10.382, 10.391, 2.855], [0.692, 4.935, 2.825], [5.559, 8.593, 8.19], [6.191, 5.585, 7.433], [9.324, 5.772, 10.082], [0.935, 3.514, 0.435], [5.926, 0.939, 5.884], [2.193, 8.273, 5.056], [1.922, 8.259, 1.388], [8.615, 0.981, 1.488], [3.348, 2.726, 6.6], [0.661, 6.854, 6.432], [10.135, 2.375, 3.488], [3.754, 4.572, 8.735], [0.91, 0.148, 5.11], [9.775, 9.602, 7.076], [2.971, 6.085, 2.331], [2.034, 9.63, 7.338], [8.747, 2.233, 7.204], [6.334, 8.904, 5.875], [6.826, 9.604, 3.014], [5.072, 1.113, 1.943], [4.338, 7.289, 6.07], [2.43, 0.752, 2.365], [7.223, 2.456, 3.172], [3.473, 0.131, 5.14], [8.088, 4.802, 1.705]], "Si": [[2.859, 6.977, 0.996], [7.829, 5.562, 0.327], [6.224, 3.277, 4.117], [9.882, 10.424, 1.294], [5.835, 10.005, 7.016], [9.315, 2.034, 8.658], [5.505, 10.039, 2.123], [2.233, 9.765, 5.65], [8.616, 9.81, 8.2]], "Sr": [[4.617, 6.777, 3.811], [0.564, 7.315, 3.491], [6.776, 2.468, 0.533]]}}, "structure_relaxed_by_dft": {"cubic_cell_side_angstrom": 10.452, "positions_angstrom": {"Al": [[9.239, 7.662, 9.97], [0.937, 8.092, 7.751], [3.82, 2.802, 8.321], [5.008, 8.609, 9.901], [7.513, 1.656, 6.184], [4.306, 1.526, 5.672], [7.489, 8.451, 1.63], [1.321, 1.943, 10.15], [1.983, 4.547, 1.649], [8.643, 1.428, 3.239], [2.667, 6.823, 6.17], [7.561, 5.099, 6.171], [7.428, 8.218, 4.553], [2.331, 3.685, 5.397], [5.589, 4.587, 8.694], [2.788, 9.783, 1.375], [9.682, 9.996, 5.356], [7.623, 5.502, 3.23], [3.612, 2.114, 2.741], [1.095, 1.203, 3.54], [2.376, 5.643, 8.911], [3.086, 10.447, 8.585], [0.047, 5.232, 6.842], [10.277, 4.287, 9.713], [5.862, 7.261, 6.788], [10.243, 4.046, 4.009]], "O": [[3.554, 9.71, 10.114], [0.59, 4.034, 5.625], [4.749, 2.541, 4.202], [7.014, 6.649, 5.411], [6.043, 4.77, 3.564], [2.847, 1.643, 9.256], [0.726, 0.414, 0.403], [3.328, 3.425, 1.675], [7.354, 7.234, 2.976], [5.543, 2.822, 8.628], [4.181, 9.135, 2.386], [6.14, 9.37, 0.685], [2.518, 7.098, 7.98], [6.888, 3.376, 5.633], [8.853, 3.182, 9.714], [8.764, 4.945, 4.424], [8.507, 0.794, 4.926], [2.886, 5.312, 5.3], [7.31, 0.097, 7.537], [9.197, 8.882, 1.035], [9.126, 8.556, 4.587], [2.267, 2.487, 4.09], [8.867, 5.129, 7.254], [0.885, 4.857, 8.383], [0.316, 8.07, 9.318], [8.975, 0.532, 9.267], [4.236, 7.209, 0.165], [7.548, 7.154, 0.417], [0.457, 2.198, 8.652], [4.469, 0.308, 7.581], [6.548, 4.853, 10.107], [1.993, 5.842, 0.16], [8.178, 8.414, 8.8], [10.404, 10.359, 2.851], [0.68, 4.939, 2.821], [5.558, 8.594, 8.181], [6.181, 5.592, 7.422], [9.323, 5.776, 10.099], [0.951, 3.51, 0.435], [5.932, 0.93, 5.875], [2.175, 8.265, 5.044], [1.911, 8.267, 1.372], [8.609, 0.956, 1.503], [3.337, 2.711, 6.597], [0.658, 6.852, 6.428], [10.13, 2.369, 3.476], [3.748, 4.566, 8.724], [0.912, 0.157, 5.108], [9.792, 9.585, 7.079], [2.943, 6.102, 2.336], [2.036, 9.627, 7.326], [8.733, 2.243, 7.209], [6.344, 8.888, 5.868], [6.811, 9.583, 3.027], [5.062, 1.121, 1.952], [4.326, 7.308, 6.063], [2.429, 0.765, 2.352], [7.216, 2.451, 3.171], [3.48, 0.124, 5.118], [8.067, 4.797, 1.707]], "Si": [[2.853, 6.982, 0.989], [7.811, 5.557, 0.325], [6.211, 3.268, 4.117], [9.884, 10.398, 1.295], [5.838, 9.994, 7.007], [9.321, 2.032, 8.654], [5.494, 10.035, 2.133], [2.235, 9.759, 5.638], [8.62, 9.797, 8.198]], "Sr": [[4.599, 6.753, 3.812], [0.554, 7.344, 3.448], [6.781, 2.464, 0.541]]}}, "run_times": ["melt and quench on the learned potential PET-MAD-S 1.6 (with VASP's single points, to correct its pressure), 6 runs (98 to 101 atoms): 5,536 to 7,536 s each on 4 vCPUs (AMD EPYC).", "r²SCAN+rVV10 relaxation in VASP, 6 runs (98 to 101 atoms): 300 to 922 s each on 16 vCPUs (AMD EPYC).", "r²SCAN response to a field in VASP, 4 runs (98 to 101 atoms): 834 to 2,127 s each on 16 vCPUs (AMD EPYC).", "r²SCAN+rVV10 force constants in VASP, 4 runs (98 to 101 atoms): 456 to 919 s each on 16 vCPUs (AMD EPYC, Intel Xeon).", "r²SCAN+rVV10 elastic constants in VASP, 6 runs (98 to 101 atoms): 805 to 1,808 s each on 16 vCPUs (AMD EPYC).", "HSE06 levels in VASP, 4 runs (98 to 101 atoms): 136 to 271 s each on 16 vCPUs (AMD EPYC).", "r²SCAN optical spectrum in VASP, 4 runs (98 to 101 atoms): 567 to 801 s each on 16 vCPUs (AMD EPYC)."]}